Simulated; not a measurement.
{"formula": "EuAg5In", "space_group": "Pnma", "property": "relaxed structure and formation energy", "method": {"name": "r²SCAN", "program": "dft", "known_error": "On alloys and other crystals with few anions or none in our tests, it missed measured formation enthalpies by 0.05 eV per atom and volumes by 1.5% on average. Its competing phases and elements may have used any of our builds. Put on one zero, their energies agreed within 0.13 meV per atom in nine of ten, but about one magnetic run in fifty ended in another state."}, "notes": ["A learned potential took the relaxation's first steps, and DFT finished it. No distortion of lower symmetry was looked for, except any that an order of spins or orbitals brings, so the crystal may be unstable against one.", "The hull is built from a list of measured and predicted phases of these elements, in the same method. Most of those were relaxed by a learned potential and then loosely by DFT, which in a few left the potential's cell as it was.", "In our tests the cohesive energies of 22 transition metals missed by 0.4 eV per atom on average, and a compound carries its elements' errors in proportion.", "The states at the Fermi level are averaged over about 0.1 eV.", "A label such as Ag1 counts that element's sites, in the structure's order.", "The formation energy is relative to distorted bcc Eu (antiferromagnetic in r²SCAN), fcc Ag and tetragonal In.", "r²SCAN puts Eu's filled 4f levels too high, which narrows the gap of a compound of divalent Eu or closes it, and its volume can be 5% too small.", "r²SCAN can choose the wrong magnetic order in a metal."], "caution": "Some of these results are doubtful; see the notes after them.", "values": {"formation_energy_eV_per_atom": -0.215, "energy_above_hull_meV_per_atom": 0, "cohesive_energy_eV_per_atom": 2.92, "band_gap_eV": 0.0, "states_at_fermi_level_per_eV_per_atom": 0.43, "unenhanced_sommerfeld_coefficient_mJ_per_K2_per_mol_of_atoms": 1.02, "density_g_per_cm3": 9.15, "volume_Å3_per_atom": 20.9, "magnetic_order": "antiferromagnetic", "kind_of_order_is_decided_in_this_method": false, "net_moment_μB_per_formula_unit": 0.0, "dimensions_of_bonding": 3, "is_polar": false, "nearest_neighbours_Å": {"Ag–Ag": 2.76, "Ag–In": 2.76, "Eu–Ag": 3.22}, "neighbours": {"Eu": "15 Ag at 3.22 to 3.70 Å and 4 In (1 at 3.50, 1 at 3.66 and 2 at 3.77 Å)", "Ag1": "8 Ag at 2.80 to 3.36 Å, 1 In at 3.00 Å and 3 Eu (2 at 3.22 and 1 at 3.35 Å)", "Ag2": "7 Ag at 2.77 to 2.98 Å, 2 In at 3.04 Å and 3 Eu (1 at 3.45 and 2 at 3.70 Å) [icosahedron]", "Ag3": "3 In (1 at 2.76 and 2 at 3.51 Å), 5 Ag at 2.86 to 3.14 Å and 3 Eu (2 at 3.25 and 1 at 3.29 Å)", "Ag4": "7 Ag at 2.76 to 2.90 Å, 2 In at 2.99 and 3.01 Å and 3 Eu (1 at 3.52, 1 at 3.60 and 1 at 3.66 Å) [icosahedron]", "In": "10 Ag (8 at 2.76 to 3.04 and 2 at 3.51 Å) and 4 Eu (1 at 3.50, 1 at 3.66 and 2 at 3.77 Å)"}, "lowest_mixture_of_other_formulas": [{"formula": "EuAg4In", "space_group": "F-43m", "share_of_atoms": 0.857, "formation_energy_eV_per_atom": -0.25, "structure_is_from": "OQMD"}, {"formula": "Ag", "share_of_atoms": 0.143}], "energy_above_that_mixture_meV_per_atom": -1}, "measured": ["Measured at an unlisted temperature: a = 9.120 Å, b = 5.645 Å and c = 11.437 Å (Bigun et al., Chemistry of Materials, 2017; COD 4002711). The relaxed volume is 0.6% smaller. In the measured cell, the relaxed fractional coordinates put every atom within 0.06 Å of its measured place.", "Measured: volume 21.03 Å³/atom (296 K, diffraction)."], "structure": {"cell": {"a": 9.091, "b": 5.659, "c": 11.372}, "sites": [["Eu", "4c", 0.241, 0.25, 0.0593], ["Ag", "4c", 0.0966, 0.25, 0.5194], ["Ag", "4c", 0.1815, 0.25, 0.7596], ["Ag", "4c", 0.4304, 0.25, 0.5887], ["Ag", "8d", 0.0657, 0.0062, 0.307], ["In", "4c", 0.3537, 0.25, 0.3536]], "relaxed_in": "r²SCAN", "before_relaxation": {"source": "a measured one from the Crystallography Open Database", "space_group": "Pnma", "cell": {"a": 9.12, "b": 5.645, "c": 11.437}, "sites": [["Eu", "4c", 0.2421, 0.25, 0.0601], ["Ag", "4c", 0.097, 0.25, 0.5182], ["Ag", "4c", 0.1838, 0.25, 0.7568], ["Ag", "4c", 0.4359, 0.25, 0.5876], ["Ag", "8d", 0.0643, 0.0059, 0.3064], ["In", "4c", 0.3536, 0.25, 0.3549]]}}, "notes_on_the_results": {"notes": ["Another structure of this formula, one built by analogy with a form of EuCu₅In, in space group R-3m, lies 4 meV per atom above the crystal, which counts as a tie, and has nearly the same volume.", "The relaxed crystal is itself among the listed phases, and the Materials Project or the COD lists a sample in its space group.", "The magnetic order is undecided, since the lowest states are too close to rank with confidence."]}, "run_times": {"relaxation_and_ground_state": ["The learned potential PET-OMat, first guess at the structure, which DFT may not use (28 atoms): 6 s on 4 vCPUs (AMD EPYC).", "r²SCAN single point (28 atoms, 16 k-points, spin-polarised): 30 s on 4 vCPUs (AMD EPYC).", "r²SCAN single point, 16 runs (spin-polarised): from 38 s (28 atoms, 60 k-points, light settings) to 4.1 min (28 atoms, 144 k-points) on 16 vCPUs (Intel Xeon), summing to 25 min.", "r²SCAN relaxation, 4 runs (28 atoms, spin-polarised, 4 steps): from 84 s (72 k-points) to 3.6 min (144 k-points) on 16 vCPUs (Intel Xeon), summing to 11 min.", "r²SCAN single point with band energies (28 atoms, 144 k-points, bands at 87 k-points, spin-polarised): 7.3 min on 16 vCPUs (Intel Xeon).", "Together these used 12 vCPU-hours."]}}